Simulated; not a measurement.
{"formula": "Bi25VO40", "space_group": "C2", "property": "electric field gradients and quadrupole couplings", "method": {"name": "r²SCAN", "program": "dft", "known_error": "In our tests on 74 crystals, 83 quadrupole couplings of various elements lay typically 10% from the measured ones, and within 25% four times in five, though small ones can be far off."}, "notes": ["The gradients are for atoms at rest. Vzz is the tensor's principal value of largest size. A coupling is the size of eQVzz/h, for the isotope's tabulated quadrupole moment Q (Stone, IAEA, INDC(NDS)-0833, 2021, and for Bi arXiv:2503.19488). A site's number counts its element's sites in the structure's order. The gradients are calculated with harder PAW data than usual, which can change the gradients at elements other than Bi by about a tenth.", "Spin–orbit coupling is left out, which can move the gradients at and beside Bi. In our tests it moved some heavy elements' by next to nothing, and Bi's in Bi₂Se₃ by over half.", "The remaining notes are on the crystal's structure and ground state.", "With spin–orbit coupling a gap in r²SCAN is usually too narrow, so it needn't be nearer the real one than the gap without."], "caution": "Some of these results are doubtful; see the notes after them.", "values": {"sites": {"Bi1": {"Vzz_1e21_V_per_m2": -9.15, "asymmetry": 0.87, "Vzz_axis": "along b", "isotope": "209Bi", "quadrupole_coupling_size_MHz": 93.4, "highest_NQR_line_MHz": 14.6}, "Bi2": {"Vzz_1e21_V_per_m2": -56.3, "asymmetry": 0.03, "Vzz_axis": "at 24° to its shortest bond (to O)", "isotope": "209Bi", "quadrupole_coupling_size_MHz": 575, "highest_NQR_line_MHz": 95.8}, "Bi3": {"Vzz_1e21_V_per_m2": -60.1, "asymmetry": 0.27, "Vzz_axis": "at 23° to its shortest bond (to O)", "isotope": "209Bi", "quadrupole_coupling_size_MHz": 614, "highest_NQR_line_MHz": 102}, "Bi4": {"Vzz_1e21_V_per_m2": -57.2, "asymmetry": 0.17, "Vzz_axis": "at 31° to its shortest bond (to O)", "isotope": "209Bi", "quadrupole_coupling_size_MHz": 584, "highest_NQR_line_MHz": 97.0}, "Bi5": {"Vzz_1e21_V_per_m2": -61.6, "asymmetry": 0.37, "Vzz_axis": "at 20° to its shortest bond (to O)", "isotope": "209Bi", "quadrupole_coupling_size_MHz": 628, "highest_NQR_line_MHz": 104}, "Bi6": {"Vzz_1e21_V_per_m2": -60.5, "asymmetry": 0.1, "Vzz_axis": "at 16° to its shortest bond (to O)", "isotope": "209Bi", "quadrupole_coupling_size_MHz": 617, "highest_NQR_line_MHz": 103}, "Bi7": {"Vzz_1e21_V_per_m2": -66.1, "asymmetry": 0.3, "Vzz_axis": "at 25° to its shortest bond (to O)", "isotope": "209Bi", "quadrupole_coupling_size_MHz": 674, "highest_NQR_line_MHz": 112}, "Bi8": {"Vzz_1e21_V_per_m2": -58.1, "asymmetry": 0.18, "Vzz_axis": "at 30° to its shortest bond (to O)", "isotope": "209Bi", "quadrupole_coupling_size_MHz": 593, "highest_NQR_line_MHz": 98.5}, "Bi9": {"Vzz_1e21_V_per_m2": -70.1, "asymmetry": 0.2, "Vzz_axis": "towards a neighbouring O", "isotope": "209Bi", "quadrupole_coupling_size_MHz": 715, "highest_NQR_line_MHz": 119}, "Bi10": {"Vzz_1e21_V_per_m2": -60.9, "asymmetry": 0.18, "Vzz_axis": "at 17° to its shortest bond (to O)", "isotope": "209Bi", "quadrupole_coupling_size_MHz": 621, "highest_NQR_line_MHz": 103}, "Bi11": {"Vzz_1e21_V_per_m2": -61.9, "asymmetry": 0.26, "Vzz_axis": "at 25° to its shortest bond (to O)", "isotope": "209Bi", "quadrupole_coupling_size_MHz": 631, "highest_NQR_line_MHz": 105}, "Bi12": {"Vzz_1e21_V_per_m2": -66.4, "asymmetry": 0.37, "Vzz_axis": "towards a neighbouring O", "isotope": "209Bi", "quadrupole_coupling_size_MHz": 678, "highest_NQR_line_MHz": 112}, "Bi13": {"Vzz_1e21_V_per_m2": -58.2, "asymmetry": 0.29, "Vzz_axis": "at 32° to its shortest bond (to O)", "isotope": "209Bi", "quadrupole_coupling_size_MHz": 594, "highest_NQR_line_MHz": 98.3}, "V": {"Vzz_1e21_V_per_m2": 0.153, "asymmetry": 0.86, "isotope": "51V", "quadrupole_coupling_size_MHz": 0.192, "highest_NQR_line_MHz": 0.038}, "O1": {"Vzz_1e21_V_per_m2": 3.67, "asymmetry": 0.45, "isotope": "17O", "quadrupole_coupling_size_MHz": 2.27, "highest_NQR_line_MHz": 0.658}, "O2": {"Vzz_1e21_V_per_m2": -6.22, "asymmetry": 0.39, "isotope": "17O", "quadrupole_coupling_size_MHz": 3.85, "highest_NQR_line_MHz": 1.12}, "O3": {"Vzz_1e21_V_per_m2": 0.82, "asymmetry": 0.48, "isotope": "17O", "quadrupole_coupling_size_MHz": 0.508, "highest_NQR_line_MHz": 0.146}, "O4": {"Vzz_1e21_V_per_m2": -5.67, "asymmetry": 0.47, "isotope": "17O", "quadrupole_coupling_size_MHz": 3.51, "highest_NQR_line_MHz": 1.01}, "O5": {"Vzz_1e21_V_per_m2": 6.44, "asymmetry": 0.89, "isotope": "17O", "quadrupole_coupling_size_MHz": 3.99, "highest_NQR_line_MHz": 1.07}, "O6": {"Vzz_1e21_V_per_m2": 6.41, "asymmetry": 0.65, "isotope": "17O", "quadrupole_coupling_size_MHz": 3.97, "highest_NQR_line_MHz": 1.11}, "O7": {"Vzz_1e21_V_per_m2": 0.76, "asymmetry": 0.09, "isotope": "17O", "quadrupole_coupling_size_MHz": 0.469, "highest_NQR_line_MHz": 0.14}, "O8": {"Vzz_1e21_V_per_m2": 6.61, "asymmetry": 0.78, "isotope": "17O", "quadrupole_coupling_size_MHz": 4.09, "highest_NQR_line_MHz": 1.12}, "O9": {"Vzz_1e21_V_per_m2": 6.26, "asymmetry": 0.76, "isotope": "17O", "quadrupole_coupling_size_MHz": 3.88, "highest_NQR_line_MHz": 1.07}, "O10": {"Vzz_1e21_V_per_m2": -2.15, "asymmetry": 0.82, "isotope": "17O", "quadrupole_coupling_size_MHz": 1.33, "highest_NQR_line_MHz": 0.363}, "O11": {"Vzz_1e21_V_per_m2": 6.36, "asymmetry": 0.76, "isotope": "17O", "quadrupole_coupling_size_MHz": 3.94, "highest_NQR_line_MHz": 1.08}, "O12": {"Vzz_1e21_V_per_m2": 6.45, "asymmetry": 0.81, "isotope": "17O", "quadrupole_coupling_size_MHz": 3.99, "highest_NQR_line_MHz": 1.09}, "O13": {"Vzz_1e21_V_per_m2": -7.22, "asymmetry": 0.17, "isotope": "17O", "quadrupole_coupling_size_MHz": 4.47, "highest_NQR_line_MHz": 1.33}, "O14": {"Vzz_1e21_V_per_m2": 6.54, "asymmetry": 0.92, "isotope": "17O", "quadrupole_coupling_size_MHz": 4.05, "highest_NQR_line_MHz": 1.09}, "O15": {"Vzz_1e21_V_per_m2": 6.04, "asymmetry": 0.59, "isotope": "17O", "quadrupole_coupling_size_MHz": 3.74, "highest_NQR_line_MHz": 1.06}, "O16": {"Vzz_1e21_V_per_m2": -6.26, "asymmetry": 0.92, "isotope": "17O", "quadrupole_coupling_size_MHz": 3.87, "highest_NQR_line_MHz": 1.04}, "O17": {"Vzz_1e21_V_per_m2": 6.31, "asymmetry": 0.75, "isotope": "17O", "quadrupole_coupling_size_MHz": 3.9, "highest_NQR_line_MHz": 1.08}, "O18": {"Vzz_1e21_V_per_m2": 6.13, "asymmetry": 0.79, "isotope": "17O", "quadrupole_coupling_size_MHz": 3.8, "highest_NQR_line_MHz": 1.04}, "O19": {"Vzz_1e21_V_per_m2": 6.23, "asymmetry": 0.91, "isotope": "17O", "quadrupole_coupling_size_MHz": 3.85, "highest_NQR_line_MHz": 1.04}, "O20": {"Vzz_1e21_V_per_m2": -6.14, "asymmetry": 0.15, "isotope": "17O", "quadrupole_coupling_size_MHz": 3.8, "highest_NQR_line_MHz": 1.13}}}, "structure": {"cell": {"a": 14.591, "b": 10.28, "c": 14.561, "beta": 89.95}, "sites": [["Bi", "2a", 0, 0, 0], ["Bi", "4c", 0.0702, 1.0059, 0.2472], ["Bi", "4c", 0.0761, 0.506, 0.7533], ["Bi", "4c", 0.0766, 0.2041, 0.5995], ["Bi", "4c", 0.0862, 0.6898, 0.0953], ["Bi", "4c", 0.0908, 0.3279, 0.0825], ["Bi", "4c", 0.1026, 0.8454, 0.5762], ["Bi", "4c", 0.1479, 0.3484, 0.328], ["Bi", "4c", 0.1532, 0.8384, 0.8327], ["Bi", "4c", 0.1623, 0.1923, 0.8477], ["Bi", "4c", 0.1738, 0.703, 0.3463], ["Bi", "4c", 0.245, 0.0219, 0.0662], ["Bi", "4c", 0.2495, 0.0525, 0.4277], ["V", "2b", 0, 0.5268, 0.5], ["O", "4c", -0.002, 0.1382, 0.8864], ["O", "4c", 0.0002, 0.3245, 0.3027], ["O", "4c", 0.001, 0.6234, 0.5961], ["O", "4c", 0.001, 0.8415, 0.1821], ["O", "4c", 0.0546, 0.0336, 0.6859], ["O", "4c", 0.0547, 0.5334, 0.1936], ["O", "4c", 0.0963, 0.4299, 0.4989], ["O", "4c", 0.1211, 0.3839, 0.8674], ["O", "4c", 0.1239, 0.8899, 0.3647], ["O", "4c", 0.14, 0.8945, 0.9939], ["O", "4c", 0.1309, 0.1616, 0.3823], ["O", "4c", 0.1298, 0.6479, 0.8704], ["O", "4c", 0.1797, 0.1985, 0.0001], ["O", "4c", 0.1763, 0.2747, 0.1901], ["O", "4c", 0.1805, 0.7729, 0.6834], ["O", "4c", 0.1823, 0.5129, 0.0557], ["O", "4c", 0.1863, 0.2675, 0.6797], ["O", "4c", 0.1896, 1.0154, 0.5556], ["O", "4c", 0.1919, 0.757, 0.1784], ["O", "4c", 0.2002, 0.724, 0.4969]], "relaxed_in": "r²SCAN", "starting_structure": "a calculated one from the Materials Project"}, "ground_state": {"method": "r²SCAN", "program": "dft", "energy_above_hull_meV_per_atom": 3, "magnetic_order": "none"}, "notes_on_the_results": {"notes": ["By Löwdin's projections, Bi12's p orbital along the axis of Vzz holds 0.68 electrons, and the two across it 0.54 each on average; Bi7's p orbital along the axis of Vzz holds 0.70 electrons, and the two across it 0.53 each on average; Bi9's p orbital along the axis of Vzz holds 0.68 electrons, and the two across it 0.54 each on average. These counts move charge from anions to cations, so they compare only between sites with like neighbours, and to about 0.03 electron. In our tests an imbalance of under 0.2 electron followed the gradient poorly.", "Where the asymmetry is near 1, Vzz's sign and axis say little.", "The remaining notes are on the crystal's structure and ground state.", "The ground state's band edges weren't searched for again with spin–orbit coupling, so its gap with that may be too wide.", "Without spin–orbit coupling, a wide gap in r²SCAN of an oxide of Bi is typically within about 10% of the measured edge of absorption."]}, "run_times": {"this_property": ["r²SCAN single point with electric field gradients (66 atoms, 48 k-points, 800 eV cutoff): 8.0 min on 16 vCPUs (AMD EPYC).", "r²SCAN single point (66 atoms, 48 k-points): 2.4 min on 16 vCPUs (AMD EPYC).", "Together these used 2.8 vCPU-hours."]}}